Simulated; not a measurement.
{"property": "adsorption energy", "adsorbate": "SiPh(OMe)3", "adsorbate_name": "trimethoxy(phenyl)silane", "adsorbate_formula": "C9H14O3Si", "surface": "Mo(110), with half a layer of O in threefold hollows (2×1)", "series": ["Adsorption of SiPh(OMe)3 on the metals, nitrides and oxides that meet in selective deposition, changing the surface"], "definition": "The energy of the slab with one adsorbate, less those of the relaxed clean slab and the free adsorbate, so that a negative one means binding. It has no zero-point, thermal or spin–orbit term.", "method": "Plane-wave PAW DFT, with a dipole correction and Gaussian smearing of 0.2 eV, extrapolated to none. r²SCAN+rVV10 relaxed the slabs at a cutoff of 570 eV with a shifted 2×2 mesh, and their energies are single points with a shifted 3×3 mesh. rev-vdW-DF2 and vdW-DF2 each relaxed the lowest structure and its references again, with no search of its own (so a looser form may be lower in it) and with the slab scaled to its own lattice, at 510 eV (570 for vdW-DF2). The free adsorbate is in a box, at Γ with 0.01 eV of smearing, relaxed from a conformer that the learned potential OrbMol chose. The DFT code's cutoffs are the middle of a smooth edge, and its single points have its search for lower electronic states. The slab's runs have no spin.", "slab": "The slab was cut from the bulk crystal, with 4 atomic layers. The lowest 2 are held at the bulk's places. Its pattern was then repeated in a wider cell. Its cell has 104 Mo and 13 O, and one adsorbate on one side, which is 0.55 per nm².", "search": "The learned potential PET-MAD with D3 and another learned potential proposed poses from 240 starts and 64 further moves. DFT took a few steps in 10 trials, and went on to relax 4. The search was for the whole molecule, and didn't look for its reactions, whose products may lie much lower. Starts were put in contact, so a barrier may lie between the gas and a structure here.", "known_errors": "This sort of face wasn't checked against measurements. On others r²SCAN+rVV10 mostly bound small adsorbates too strongly, with mean errors of 23% for atoms, radicals and CO on bare metals, 31% for other molecules there and 41% on bare conducting compounds. Against the RPA on its own structures, on Cu, Ru, Mo and TiN, r²SCAN+rVV10 bound molecules more strongly by 0.42 eV on average (44%, in 38 cases), and atoms and radicals by 0.45 eV (12%, in 17). rev-vdW-DF2 did so by 21% and 13%. In 70 random cases, two searches that were at least as thorough as this one differed by over 0.05 eV in five (by up to 1.2 eV, or about 50%), and in a sixth only one of them found a minimum with the molecule whole. So a lower structure is missed in a few per cent or more. In 25 cases, 1.3 to 2 times the area moved the energy by 0.02 eV on average (1%), and 0.19 at most. On ten metallic faces two more held layers moved CO's and O's energies by 0.06 eV on average (2%), and by 0.13 at most.", "notes": ["The pattern of O is borrowed from W(110)."], "adsorption_energy_eV": {"r²SCAN+rVV10": -1.72, "rev-vdW-DF2": -1.42, "vdW-DF2": -1.19}, "agreement": "The 3 functionals agree on the sign. They span 0.53 eV, or 31% of r²SCAN+rVV10's value.", "log10_of_the_desorption_rate_per_s": {"about": "Only an estimate, which takes the binding energy for the barrier. Its prefactor of 1e16 per second is assumed, and could be off by two or three powers of ten. Each 0.1 eV of error in the energy is about another, and r²SCAN+rVV10 mostly binds too strongly, so the true rate is probably higher, and may lie outside the range. A reaction may come first.", "150 °C": {"r²SCAN+rVV10": -4, "range_over_the_functionals": [-4, 2]}, "300 °C": {"r²SCAN+rVV10": 1, "range_over_the_functionals": [1, 6]}}, "in_r²SCAN+rVV10": {"geometry": {"about": "A bond here is a distance within 0.4 Å of the sum of two covalent radii, or 0.3 Å with H.", "binding": "2 of its O are each bonded to 1 Mo of the surface.", "bonds_to_the_surface": {"adsorbate O (which had bonds to 1 C and 1 Si) to surface Mo (which had 1 O among its neighbours)": {"ang": [2.41, 2.48], "bond_index_ICOBI": [0.17, 0.14]}}, "height_of_its_lowest_O_over_the_outermost_O_ang": 1.2, "its_most_changed_bonds_free_and_adsorbed_ang": {"Si–O": [[1.626, 1.674], [1.637, 1.668], [1.629, 1.609]], "C–O": [[1.42, 1.46], [1.422, 1.456], [1.419, 1.43]], "Si–C": [[1.85, 1.839]]}, "largest_move_in_the_slab_but_for_H_ang": {"Mo": 0.1}, "shortest_distance_to_its_periodic_images_ang": 7.48}, "parts_of_the_energy_eV": {"straining_the_slab": 0.14, "straining_the_adsorbate": 0.25, "joining_the_two_in_those_shapes": -2.11}, "rVV10's_term_within_the_whole_eV": -0.87, "bader_charges_e": {"net_on_the_adsorbate's_atoms": 0.06, "at_its_closest_bonds_before_and_after": {"adsorbate O (which had bonds to 1 C and 1 Si)": [-1.42, -1.39], "surface Mo (which had 1 O among its neighbours)": [0.38, 0.5]}}, "dipole_of_the_free_adsorbate_debye": 0.9, "work_function_clean_and_covered_eV": [5.18, 4.18], "d_band_centre_of_the_clean_site_from_the_fermi_level_eV": {"Mo": -0.36}, "other_relaxed_structures": [{"binding": "1 of its O is bonded to 1 Mo of the surface.", "closest_bonds": ["adsorbate O (which had bonds to 1 C and 1 Si) to surface Mo (which had 1 O among its neighbours), 2.47 Å"], "energy_from_the_same_zero_eV": -1.71}, {"binding": "Its O is near enough to the surface's Mo for a long or partial bond.", "closest_bonds": ["adsorbate O (which had bonds to 1 C and 1 Si) to surface Mo (which had 2 O among its neighbours), 2.64 Å"], "energy_from_the_same_zero_eV": -1.55}], "structure": {"about": "In Å, from the slab's nearest atom, with z along the outward normal.", "cell_ang": [[13.704, 0.0, 0.0], [-5.41, 13.261, 0.0], [0.0, 0.0, 32.0]], "adsorbate": ["Si 0.95 -3.34 2.26", "C 2.05 -2.30 4.64", "C 2.54 -1.30 5.47", "C 2.54 0.02 5.03", "C 2.03 0.34 3.78", "C 1.54 -0.66 2.95", "C 1.55 -2.00 3.37", "H 2.04 -3.33 5.00", "H 2.93 -1.55 6.45", "H 2.93 0.80 5.68", "H 2.01 1.37 3.44", "H 1.15 -0.40 1.98", "C -1.39 -2.24 1.94", "O -0.23 -2.77 1.23", "H -1.19 -2.22 3.01", "H -1.56 -1.22 1.60", "H -2.24 -2.88 1.73", "C 3.20 -4.58 1.89", "O 2.12 -3.89 1.20", "H 3.30 -4.21 2.91", "H 4.13 -4.36 1.36", "H 3.01 -5.65 1.87", "C -0.08 -5.82 2.94", "O 0.44 -4.52 3.23", "H -0.08 -6.38 3.88", "H -1.10 -5.74 2.56", "H 0.53 -6.33 2.20"], "nearest_atoms_of_the_slab": ["O 0.00 0.00 0.00", "O 1.44 -6.23 0.01", "Mo 1.77 -4.51 -1.10", "Mo -0.76 -3.48 -1.09", "O -3.59 -4.10 0.02", "O 2.53 -1.03 0.00", "O -1.08 -5.18 0.03", "O 3.98 -7.17 0.00", "O 5.06 -2.07 0.01", "Mo 4.31 -5.56 -1.20", "Mo -1.65 -0.45 -1.14", "O -2.51 1.00 0.01", "Mo 0.89 -1.47 -1.12", "Mo 3.41 -2.50 -1.12", "Mo -3.27 -2.49 -1.19", "Mo 5.94 -3.53 -1.12", "Mo -0.20 -6.60 -1.13", "Mo 2.33 -7.63 -1.13", "Mo 2.86 0.59 -1.18", "Mo 0.33 1.61 -1.18"]}}, "as_the_other_functionals_relaxed_it": {"rev-vdW-DF2": {"lattice_longer_by_percent": 0.1, "bond_from_its_O_to_Mo_ang": 2.43}, "vdW-DF2": {"lattice_longer_by_percent": 2.7, "binding": "Its O is near enough to the surface's Mo for a long or partial bond.", "distance_from_its_O_to_Mo_ang": 2.62}}, "orbital_levels_from_the_vacuum_eV": {"about": "An empty level within 1.2 eV of the vacuum is left out.", "r²SCAN+rVV10": {"free_adsorbate": {"highest_filled": -6.49, "lowest_empty": -1.35}}}, "runs_below": "They are those on the slab with its adsorbate, and any that ran out of memory. The references' had like inputs, and are left out with their warnings. The first steps were stopped after six on purpose, which the DFT code can call a failure.", "run_times": ["relaxations with a learned potential, and not DFT (144 atoms): 58 s on one shared H100.", "search for poses with the learned potential PET-MAD-S 1.6.0 and D3 (144 atoms): 2,455 s on 16 vCPUs (AMD EPYC).", "r²SCAN+rVV10 first steps from several poses in the DFT code, 3 runs (144 atoms): 1,160 to 2,530 s each on 16 vCPUs (AMD EPYC).", "r²SCAN+rVV10 relaxation, 4 runs (144 atoms): 1,481 to 3,046 s each on 16 vCPUs (AMD EPYC, Intel Xeon).", "r²SCAN+rVV10 single point, 4 runs (144 atoms): 290 to 832 s each on 32 vCPUs (AMD EPYC, Intel Xeon).", "rev-vdW-DF2 relaxation (144 atoms): 1,028 s on 16 vCPUs (AMD EPYC).", "rev-vdW-DF2 single point (144 atoms): 119 s on 32 vCPUs (AMD EPYC).", "vdW-DF2 relaxation (144 atoms): 1,513 s on 16 vCPUs (AMD EPYC).", "vdW-DF2 single point (144 atoms): 179 s on 32 vCPUs (AMD EPYC)."]}